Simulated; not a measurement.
{"formula": "YPaN2Te", "space_group": "I4mm", "property": "refractive index and optical absorption", "method": {"name": "r²SCAN by independent particles, moved to HSE06's gap, without excitons, local fields, phonons or spin–orbit coupling", "program": "dft", "known_error": "In our tests on 54 crystals with direct gaps over 1.2 eV, it missed the refractive index measured below the gap by 3% on average, while Abbe numbers were about a quarter too high, and absorption near the edge was often only half the measured."}, "notes": ["If p, d or f levels of Pa and Te form a band edge, spin–orbit coupling mixes them, which can brighten a weak or forbidden transition, though not one that parity forbids, and can shrink the spread between polarisations. r²SCAN misplaces the f levels of Pa, so the transitions from or to them are unreliable.", "The onsets share the error of HSE06's gap. In our three tests on gaps that end in an empty f level, HSE06 without spin–orbit coupling lay 0 to 1.1 eV above the measured optical gap.", "Coordinates of k are in the reciprocal axes of the conventional cell.", "The remaining notes are on the crystal's structure and ground state.", "Few compounds of Pa have been made, so a missing competing phase is likelier than usual.", "The gap in r²SCAN is typically 20 to 30% too narrow, by our tests.", "With spin–orbit coupling a gap in r²SCAN is usually too narrow, so it needn't be nearer the real one than the gap without."], "caution": "Some of these results are doubtful; see the notes after them.", "structure": {"cell": {"a": 3.975, "c": 12.541}, "sites": [["Y", "2a", 0, 0, 0], ["Pa", "2a", 0, 0, 0.3318], ["N", "4b", 0, 0.5, 0.4058], ["Te", "2a", 0, 0, 0.6624]], "relaxed_in": "r²SCAN", "starting_structure": "a calculated one from the Alexandria database"}, "values": {"refractive_index_at_long_wavelengths": 3.02, "electronic_permittivity": 9.13, "refractive_index_at_589_nm": 3.51, "refractive_index_at_589_nm_by_polarisation": {"across c": 3.65, "along c": 3.21}, "birefringence_at_long_wavelengths": 0.258, "birefringence_at_589_nm": 0.445, "abbe_number": null, "onset_of_direct_absorption_at_1_per_μm_eV": 2.2, "onset_above_band_gap_eV": 0.29, "onset_of_direct_absorption_at_10_per_μm_eV": 2.5, "direct_absorption_at_589_nm_per_μm": 0, "efficiency_of_an_ideal_solar_cell_0.5_μm_thick_by_direct_absorption_percent": 15.5}, "ground_state": {"method": "r²SCAN", "program": "dft", "energy_above_hull_meV_per_atom": 0, "magnetic_order": "none"}, "notes_on_the_results": {"notes": ["Every transition is moved up by 0.61 eV, which makes the least direct gap 2.19 eV, as in HSE06. The band gap in HSE06 is 1.91 eV, and without phonons nothing is absorbed between the two.", "The transition across r²SCAN's least direct gap, at a point near k = (0.23, 0, 0), is weak: its Kane energy 2|p|²/m is 0.31 eV, as a mean over polarisations (0.47 across c and 0.00 along c). The first transition at that point whose mean Kane energy is 1 eV or more lies 1.60 eV higher.", "Some polarisation reaches 1 per μm at 2.19 eV, and at 2.49 eV all of them do, a spread of 0.30 eV. By axis, it is first reached at 2.19 eV across c and 2.49 eV along c.", "Up to 9 eV, the mean ε₂, smoothed by 0.1 eV, has peaks of 14 at 3.6 eV and 9.8 at 5.2 eV.", "The mean index rises by 0.4863 from 656 to 486 nm, for an Abbe number of 5.2, which doesn't count, since the crystal absorbs at or near those wavelengths.", "Sunlight (AM1.5G) offers 16.7 mA/cm² above the band gap of 1.91 eV, of which a film 500 nm thick on a mirror, with no reflection at its front, absorbs 10.6 by direct transitions. With only the radiative loss of a perfect absorber with that gap, a film's efficiency would be 15.5%.", "Spin–orbit coupling, which is left out, narrows the least direct gap by 0.31 eV, and may move the onsets by as much. The absorption at 589 nm could then be much stronger. A solar cell's efficiency could be far from this one."]}, "run_times": {"this_property": ["HSE06 single point with band energies (5 atoms, 147 k-points, bands at 7 k-points): 44 s on 16 vCPUs (AMD EPYC).", "r²SCAN single point with independent-particle optics (5 atoms, 147 k-points, 62 bands, k·p interpolation between the k-points): 30 s on 4 vCPUs (Intel Xeon).", "r²SCAN single point with independent-particle optics (5 atoms, 147 k-points, 1 k-point for the optics, 26 empty bands): 16 s on 4 vCPUs (Intel Xeon).", "Together these used 15 vCPU-minutes."]}}